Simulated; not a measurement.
{"formula": "Ba3Mg4Ag4", "space_group": "Immm", "property": "optical response and colour of a metal", "method": {"name": "r²SCAN", "program": "dft", "known_error": "In our tests on 21 metals, its reflectance near 633 nm missed the measured one by 4 percentage points in the median, but by 19 to 28 in copper, TiN and AuAl₂, and in an earlier test by 38 in VN."}, "notes": ["The spectrum is that of independent particles, without local fields or spin–orbit coupling. The free electrons' damping isn't calculated, but taken as 0.1 eV. The transitions between bands are smeared by 0.1 eV, and their lifetimes, which would smooth peaks and dips, are left out.", "A reflectance is a flat surface's at normal incidence, and the colour is that of its mirror reflection in daylight. They and ε are means over polarisations. The film is free-standing and has that mean ε, and the sunlight is AM1.5G. The sphere is far smaller than the wavelength, and a value for a range is a mean over photon energy.", "r²SCAN puts the filled d bands of Ag too high, so any transitions from them begin too low, in a true metal by some tenths of an eV.", "The lowest plasmon is taken as the first energy at which ε₁ rises through zero with an ε₂ under 2, or under 5 if that zero is sharp. The strongest peak of energy loss can lie far higher. Over 8 eV ε₁ often grazes zero, so the plasmon can be many eV wide, and another zero could have counted. Its energy hasn't been tested against measurement."], "structure": {"cell": {"a": 4.671, "b": 8.46, "c": 15.98}, "sites": [["Ba", "2a", 0, 0, 0], ["Ba", "4j", 0.5, 0, 0.3783], ["Mg", "8l", 0, 0.3105, 0.3207], ["Ag", "4h", 0, 0.1975, 0.5], ["Ag", "4i", 0, 0, 0.221]], "relaxed_in": "r²SCAN", "starting_structure": "a calculated one from the Alexandria database"}, "values": {"unscreened_plasma_energy_of_free_electrons_eV": 3.11, "least_unscreened_plasma_energy_over_polarisations_eV": 2.5, "polarisation_of_plasmon_and_onset": "along a", "lowest_plasmon_eV": 8.22, "interband_onset_eV": null, "reflectance_percent": {"450 nm": 62, "550 nm": 63, "633 nm": 66, "650 nm": 67}, "permittivity_at_633_nm": {"ε1": -9.8, "ε2": 11}, "interband_ε2": {"0.5 eV": 104, "0.75 eV": 58, "1 eV": 42, "1.25 eV": 27, "1.5 eV": 17, "2 eV": 10, "3 eV": 4.5, "5 eV": 2.7}, "plasmonic_quality_−ε1/ε2_at_633_nm": 0.91, "colour_CIELAB": {"L*": 84, "a*": 1, "b*": 2, "C*": 2}, "sunlight_absorbed_by_an_opaque_piece_percent": 31, "daylight_through_a_10_nm_film_percent": 39, "width_of_hyperbolic_range_eV": 0.0, "absorption_of_a_small_sphere_in_water_um2_per_um3": {"400 to 700 nm": 33, "700 to 1350 nm": 4.8}, "mean_interband_ε2_from_800_to_2500_nm": 44}, "ground_state": {"method": "r²SCAN", "program": "dft", "energy_above_hull_meV_per_atom": 18, "magnetic_order": "none"}, "notes_on_the_results": {"notes": ["The free electrons' plasma energy is 3.11 eV (3.5 along a, 3.2 along b and 2.5 along c). The plasmon is given for light polarised along a, where the crystal conducts best. That polarisation's ε₁ first rises through zero at 5.02 eV, but with an ε₂ of 2.5 that is too damped to count as a plasmon. With such a loss a zero counts only if its width is under a fifth of its energy, and this one's width is 1.92 eV. The lowest zero that is sharp, or has little loss, is the plasmon at 8.22 eV.", "Up to 8 eV, the mean ε₂ of the transitions between bands has a local peak of 3.3 at 5.3 eV. For light polarised along a, the ε₂ of the transitions between bands is already over 1 at 0.3 eV, the lowest energy that is looked at, so no onset is given. A clear window, in which it stays under 1 just above the plasmon, is looked for only where the plasmon lies under 5 eV.", "At 633 nm, by axis, ε is −13 + 9.6i along a, −6.1 + 9.2i along b and −11 + 14i along c. Depending on the polarisation, it reflects 74% along a, 59% along b and 67% along c, a contrast of 15 points.", "Between 0.5 and 5 eV, a small sphere of it in water absorbs with its most prominent peak at 4.28 eV, where its cross-section for each volume is 132 μm² per μm³ and ε is −2.4 + 2.6i for the polarisation that absorbs most. The sphere's plasmon needs ε₁ near −3.5 and a small ε₂.", "From 5.02 eV to 5.20 eV, ε₁ is negative for one polarisation and positive for another, and that is the widest of several such stretches. But to count as hyperbolic it has to be larger in size than ε₂ in both, and no such range is 0.05 eV wide. Within that stretch it comes nearest at 5.12 eV, where ε is 0.14 + 3.0i along a, −0.62 + 3.3i along b and −0.06 + 2.9i along c."]}, "run_times": {"this_property": ["r²SCAN single point with independent-particle optics (11 atoms, 192 k-points, 96-point k-mesh for the optics, 176 bands, k·p interpolation between the k-points): 1.7 min on 4 vCPUs (AMD EPYC)."]}}